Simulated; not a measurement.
{"formula": "Li3PaPu3S8", "space_group": "R-3m", "property": "magnetic ground state among collinear orders", "method": {"name": "r²SCAN", "program": "dft", "known_error": "On compounds of Ce, Yb and the actinides in our tests, it told rightly whether a magnet has a net moment or is an antiferromagnet in 29 of 41, and gave moments to 30 of 43 that have no magnetic order."}, "notes": ["The moments are spins alone, and a site's is that within a sphere whose radius is about 0.4 of its atom's shortest bond.", "A label such as S1 counts that element's sites, in the structure's order.", "The values with spin–orbit coupling rest on a further run, with no atom moved and the spins started along c. All the others leave it out. A small change in an actinide's spin doesn't show that the coupling matters little.", "Few compounds of Pa have been made, so a missing competing phase is likelier than usual.", "A partly filled 5f shell has several states in r²SCAN, and a calculation can end in one that is up to 0.1 eV per atom above the lowest, with another gap and another ranking of the magnetic orders.", "The moments on protactinium and plutonium are the spins alone, without the orbital moment, which opposes the spin and is usually as large or larger. The real moments on protactinium and plutonium, and their order, may be quite different, or they may vanish. With five 5f electrons plutonium's real moment is about 1 μB at most, and with six it is zero, so a larger spin here doesn't mean a larger real moment.", "r²SCAN puts the filled 5f levels of protactinium and plutonium too high and the empty ones too low, so the real gap may be much wider than r²SCAN's.", "The ground state's two gaps alone don't show whether spin–orbit coupling has inverted the bands."], "caution": "Some of these results are doubtful; see the notes after them.", "values": {"magnetic_order": "ferromagnetic", "kind_of_order_is_decided_in_this_method": false, "net_moment_μB_per_formula_unit": 16.0, "magnetisation_T": 0.54, "site_moments_μB": {"Pa": 0.67, "Pu": 4.79, "S1": -0.06, "S2": -0.05}, "with_spin_orbit": {"sizes_of_spin_moments_μB": {"Pa": 0.63, "Pu": 4.61}, "net_spin_moment_μB_per_formula_unit": 15.5}, "without_it_on_the_same_k_points": {"sizes_of_spin_moments_μB": {"Pa": 0.67, "Pu": 4.79}, "net_spin_moment_μB_per_formula_unit": 16.0}, "list_of_orders": [{"order": "parallel spins", "energy_meV_per_magnetic_atom": 0}, {"order": "spins opposed in none of the Pa–Pu pairs at 4.05 Å, none of the Pu–Pu pairs at 4.05 Å and all of the Pa–Pu pairs at 6.54 Å", "energy_meV_per_magnetic_atom": 0.9}, {"order": "spins opposed in 1/3 of the Pa–Pu pairs at 4.05 Å, 1/3 of the Pu–Pu pairs at 4.05 Å and 1/6 of the Pa–Pu pairs at 6.54 Å", "energy_meV_per_magnetic_atom": 18.5}]}, "structure": {"cell": {"a": 8.108, "c": 18.306}, "sites": [["Li", "9d", 0.5, 0, 0.5], ["Pa", "3a", 0, 0, 0], ["Pu", "9e", 0.5, 0, 0], ["S", "6c", 0, 0, 0.2506], ["S", "18h", 0.1597, 0.8403, 0.0819]], "relaxed_in": "r²SCAN", "starting_structure": "a calculated one from the Alexandria database"}, "ground_state": {"method": "r²SCAN", "program": "dft", "energy_above_hull_meV_per_atom": 33}, "notes_on_the_results": {"notes": ["By their coarse meshes of k-points, the list's energies can be several meV off.", "The magnetic order is undecided, since the lowest states are too close to rank with confidence. One of them has opposed spins and no net moment, and the values are for another.", "This is the lowest state found from 16 collinear starts. The list's distances and energies, per Pa or Pu atom, are from rougher runs with fewer k-points, on the structure relaxed from parallel spins. With the full k-points, and relaxed only where that promised a gain, the best other state lies 0.9 meV per Pa or Pu atom higher. The list leaves out further states, from +18.7 up."]}}